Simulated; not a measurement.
{"formula": "BeTe", "space_group": "F-43m", "property": "vacancy", "of": {"defect": "Be vacancy", "charge": 0}, "method": {"name": "r²SCAN supercell, relaxed in a fixed cell", "program": "dft", "known_error": "In 25 pure metals the vacancy's energy was 0.3 eV from the measured one on average and up to 1.1 eV off, and five vacancies other than O's in compounds with a gap were 0.2 to 1.1 eV too low; no alloy or metallic compound was checked, and of magnetic compounds only two oxides, whose O vacancies were 0.3 and 0.9 eV too high."}, "notes": ["It is in a supercell of 64 atoms that repeats every 11.3 Å.", "In the compound the chemical potential of Be is at most its element's, and wherever it is lower, the vacancy costs less by as much.", "Only the neutral defect was calculated, though in a crystal with a gap a charged one may cost less.", "The values leave out spin–orbit coupling.", "The remaining notes are on the crystal's structure and ground state.", "The gap in r²SCAN is typically 20 to 30% too narrow, by our tests.", "With spin–orbit coupling a gap in r²SCAN is usually too narrow, so it needn't be nearer the real one than the gap without."], "caution": "Some of these results are doubtful; see the notes after them.", "values": {"formation_energy_with_its_atom_put_in_its_element_eV": 2.52, "the_same_with_no_atom_moved_eV": 2.59, "element_as": "hcp Be (space group P6_3/mmc)", "change_of_net_moment_muB": 0.0}, "structure": {"cell": {"a": 5.658}, "sites": [["Be", "4a", 0, 0, 0], ["Te", "4c", 0.25, 0.25, 0.25]], "relaxed_in": "r²SCAN", "starting_structure": "a calculated one from the Materials Project"}, "ground_state": {"method": "r²SCAN", "program": "dft", "energy_above_hull_meV_per_atom": 0, "magnetic_order": "none"}, "notes_on_the_results": {"notes": ["The energy with no atom moved is rough, since it adds the gain by relaxing as found on the relaxation's coarser k-points.", "Relaxing moves the nearest atoms: 4 Te by 0.03 Å inwards.", "The crystal's gap in r²SCAN is 2.38 eV, and the vacancy leaves 2.0 empty states about 0.1 eV above the valence band.", "The final run's finer k-points raised the vacancy's energy by 0.19 eV, which is included. A learned potential (PET-OMat) gave DFT its first guess, and found no other low minimum by pushing the atoms around this vacancy. A further starting structure for DFT had a new bond between two of the vacancy's anions. That gave no clearly lower form."]}, "run_times": {"this_property": ["The learned potential PET-OMat, relaxations of a supercell with a vacancy (63 atoms, 1 defect position): 45 s on 16 vCPUs (AMD EPYC).", "r²SCAN relaxation in a fixed cell, 3 runs (4 k-points): from 13 s (64 atoms, 3 steps) to 35 s (63 atoms, 8 steps) on 16 vCPUs (AMD EPYC), summing to 63 s.", "r²SCAN single point, 5 runs: from 4 s (2 atoms, 864 k-points) to 64 s (63 atoms, 4 k-points, spin-polarised) on 4 vCPUs (AMD EPYC), summing to 2.6 min.", "r²SCAN single point, 3 runs (63 atoms): from 27 s (3×3×3 k-mesh) to 33 s (4 k-points, spin-polarised) on 16 vCPUs (AMD EPYC), summing to 92 s.", "Together these used 64 vCPU-minutes.", "Its runs, timed or not, include those on the perfect crystal, but not any shared ones behind its element's energy."]}}